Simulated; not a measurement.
{"material": "amorphous Sr₂Tb₂O₅ on GaN", "family": "amorphous insulators on GaN and silicon carbide", "design": {"channel": "GaN", "host": "Tb", "guest": "Sr", "share": 0.5, "nitrogen": 0}, "what": "one periodic stack of amorphous Sr₂Tb₂O₅ and GaN(0001), with two interfaces", "formula": "Ga120Sr22Tb22H18N120O64", "method": "Quenched from the melt with the learned potential PET-MAD, and partly relaxed in r²SCAN (our DFT code) with the channel's inner planes held. The barriers use this stack's line-up, HSE06 edges for the channel, and dielectric-dependent PBE0 edges for the vibrating glass. The channel is two mirrored halves, whose backs are capped with hydrogen and face each other across a gap.", "check_against_measurements": {"summary": "Barriers for holes were compared with 18 photoemission values from three groups, mostly of simple oxides on GaN. A change of insulator within one group's values was 0.63 eV off, against 1.03 eV for predicting no change, but among the metal oxides alone it was hardly better than predicting no change. Barriers for electrons failed the same check (1.6 eV off, no better than no change), and oxynitrides, the interface's own dipole and the other properties are unchecked.", "properties": {"barrier for holes": {"bar": "missed, with an error in a change of 0.63 eV, where 0.5 was allowed and predicting no change gives 1.03", "least_change_taken_as_resolved": "0.65 eV"}}, "failed": {"barrier for electrons": "an error in a change of 1.63 eV, against a bar of 0.50 and 1.60 for predicting no change"}}, "known_limit": "Against 12 measured cases on GaN and SiC, ten of this method's conduction edges were within about 0.8 eV, as often high as low. MgO's was about 3 eV too low, and that of an oxide of Al and Ti 1.5 eV too high. So a change in the barrier for electrons between insulators was no better than predicting none. Where our DFT code holds a lanthanide's 4f shell in the core, it uses pslibrary's PAW files with an added f projector. That projector was set by agreement with VASP, so a repeat in VASP isn't wholly independent.", "caveats": ["The learned potential treated Tb as Y. DFT has Tb with its 4f shell in the core, so the edges leave out any 4f levels.", "By our own rule, a cell is partly crystallised if its cations' strongest Bragg peak is over half a perfect crystal's. Glassy ones have 0.15 to 0.4 of it, and some lie between.", "The hybrid's gaps of these glasses can miss those of real films by about 2 eV either way. Silica's is 9.9 eV against a measured 8.9 (Afanas'ev and Stesmans, 2000), and MgO's barriers on GaN are 2.3 eV for holes and 0.1 for electrons, against a measured 1.2 and 2.8 (Supardan and colleagues, 2019)."], "quench_ps": 13.8, "partly_crystallised": false, "strongest_bragg_peak_of_the_cations": 0.395, "barriers_ev": {"electrons": 1.621, "holes": 0.178}, "r2scan_gap_at_one_k_point_ev": 0.949, "largest_force_left_ev_angstrom": 0.24, "structure_from_learned_potential": {"lattice_angstrom": [[9.567, 5.524, 0.0], [-9.567, 5.524, 0.0], [0.0, 0.0, 48.665]], "sites_fractional": [["Ga", 0.0098, 0.4997, 0.5787], ["Ga", 0.1645, 0.8341, 0.5787], ["Ga", 0.001, 0.0103, 0.5805], ["Ga", 0.1726, 0.3384, 0.5674], ["Ga", 0.3382, 0.6833, 0.5785], ["Ga", 0.3409, 0.1644, 0.5791], ["Ga", 0.4916, 0.4965, 0.5785], ["Ga", 0.6708, 0.8322, 0.5784], ["Ga", 0.5255, 0.0136, 0.5753], ["Ga", 0.6702, 0.3489, 0.5777], ["Ga", 0.8358, 0.6684, 0.5678], ["Ga", 0.8375, 0.1697, 0.5774], ["N", 0.1675, 0.6706, 0.5641], ["N", 0.3402, 0.9979, 0.5649], ["N", 0.1736, 0.1685, 0.5645], ["N", 0.3356, 0.5124, 0.563], ["N", 0.5096, 0.8378, 0.5632], ["N", 0.4977, 0.3351, 0.5638], ["N", 0.6629, 0.6608, 0.5637], ["N", 0.8339, 0.9999, 0.5639], ["N", 0.6809, 0.187, 0.5627], ["N", 0.845, 0.5051, 0.5631], ["N", 0.0017, 0.8423, 0.5645], ["N", 0.0035, 0.3346, 0.562], ["Ga", 0.1668, 0.667, 0.524], ["Ga", 0.3347, 0.9995, 0.5242], ["Ga", 0.1676, 0.164, 0.5231], ["Ga", 0.3362, 0.5045, 0.5224], ["Ga", 0.5012, 0.8338, 0.5234], ["Ga", 0.4994, 0.3331, 0.5238], ["Ga", 0.6636, 0.6662, 0.5227], ["Ga", 0.8332, 0.9998, 0.524], ["Ga", 0.6687, 0.1695, 0.5232], ["Ga", 0.8345, 0.4975, 0.5226], ["Ga", 0.0032, 0.8372, 0.523], ["Ga", 0.9977, 0.3332, 0.5222], ["N", 0.0, 0.5, 0.51], ["N", 0.1667, 0.8333, 0.51], ["N", 0.0, 0.0, 0.51], ["N", 0.1667, 0.3333, 0.51], ["N", 0.3333, 0.6667, 0.51], ["N", 0.3333, 0.1667, 0.51], ["N", 0.5, 0.5, 0.51], ["N", 0.6667, 0.8333, 0.51], ["N", 0.5, 0.0, 0.51], ["N", 0.6667, 0.3333, 0.51], ["N", 0.8333, 0.6667, 0.51], ["N", 0.8333, 0.1667, 0.51], ["Ga", 0.0, 0.5, 0.4698], ["Ga", 0.1667, 0.8333, 0.4698], ["Ga", 0.0, 0.0, 0.4698], ["Ga", 0.1667, 0.3333, 0.4698], ["Ga", 0.3333, 0.6667, 0.4698], ["Ga", 0.3333, 0.1667, 0.4698], ["Ga", 0.5, 0.5, 0.4698], ["Ga", 0.6667, 0.8333, 0.4698], ["Ga", 0.5, 0.0, 0.4698], ["Ga", 0.6667, 0.3333, 0.4698], ["Ga", 0.8333, 0.6667, 0.4698], ["Ga", 0.8333, 0.1667, 0.4698], ["N", 0.1667, 0.6667, 0.4567], ["N", 0.3333, 1.0, 0.4567], ["N", 0.1667, 0.1667, 0.4567], ["N", 0.3333, 0.5, 0.4567], ["N", 0.5, 0.8333, 0.4567], ["N", 0.5, 0.3333, 0.4567], ["N", 0.6667, 0.6667, 0.4567], ["N", 0.8333, 1.0, 0.4567], ["N", 0.6667, 0.1667, 0.4567], ["N", 0.8333, 0.5, 0.4567], ["N", 0.0, 0.8333, 0.4567], ["N", 1.0, 0.3333, 0.4567], ["Ga", 0.1667, 0.6667, 0.4164], ["Ga", 0.3333, 1.0, 0.4164], ["Ga", 0.1667, 0.1667, 0.4164], ["Ga", 0.3333, 0.5, 0.4164], ["Ga", 0.5, 0.8333, 0.4164], ["Ga", 0.5, 0.3333, 0.4164], ["Ga", 0.6667, 0.6667, 0.4164], ["Ga", 0.8333, 1.0, 0.4164], ["Ga", 0.6667, 0.1667, 0.4164], ["Ga", 0.8333, 0.5, 0.4164], ["Ga", 0.0, 0.8333, 0.4164], ["Ga", 1.0, 0.3333, 0.4164], ["N", 0.0, 0.5, 0.4033], ["N", 0.1667, 0.8333, 0.4033], ["N", 0.0, 0.0, 0.4033], ["N", 0.1667, 0.3333, 0.4033], ["N", 0.3333, 0.6667, 0.4033], ["N", 0.3333, 0.1667, 0.4033], ["N", 0.5, 0.5, 0.4033], ["N", 0.6667, 0.8333, 0.4033], ["N", 0.5, 0.0, 0.4033], ["N", 0.6667, 0.3333, 0.4033], ["N", 0.8333, 0.6667, 0.4033], ["N", 0.8333, 0.1667, 0.4033], ["Ga", 0.0, 0.5, 0.3631], ["Ga", 0.1667, 0.8333, 0.3631], ["Ga", 0.0, 0.0, 0.3631], ["Ga", 0.1667, 0.3333, 0.3631], ["Ga", 0.3333, 0.6667, 0.3631], ["Ga", 0.3333, 0.1667, 0.3631], ["Ga", 0.5, 0.5, 0.3631], ["Ga", 0.6667, 0.8333, 0.3631], ["Ga", 0.5, 0.0, 0.3631], ["Ga", 0.6667, 0.3333, 0.3631], ["Ga", 0.8333, 0.6667, 0.3631], ["Ga", 0.8333, 0.1667, 0.3631], ["N", 0.1667, 0.6667, 0.3499], ["N", 0.3333, 1.0, 0.3499], ["N", 0.1667, 0.1667, 0.3499], ["N", 0.3333, 0.5, 0.3499], ["N", 0.5, 0.8333, 0.3499], ["N", 0.5, 0.3333, 0.3499], ["N", 0.6667, 0.6667, 0.3499], ["N", 0.8333, 1.0, 0.3499], ["N", 0.6667, 0.1667, 0.3499], ["N", 0.8333, 0.5, 0.3499], ["N", 0.0, 0.8333, 0.3499], ["N", 1.0, 0.3333, 0.3499], ["H", 0.3333, 1.0, 0.329], ["H", 0.1667, 0.1667, 0.329], ["H", 0.3333, 0.5, 0.329], ["H", 0.5, 0.8333, 0.329], ["H", 0.6667, 0.6667, 0.329], ["H", 0.6667, 0.1667, 0.329], ["H", 0.8333, 0.5, 0.329], ["H", 0.0, 0.8333, 0.329], ["H", 1.0, 0.3333, 0.329], ["Ga", 0.9987, 0.5094, 0.9946], ["Ga", 0.17, 0.8328, 0.0073], ["Ga", 0.9982, 0.0005, 0.9989], ["Ga", 0.1654, 0.3357, 0.9976], ["Ga", 0.3379, 0.6668, 0.9991], ["Ga", 0.3272, 0.1637, 0.0018], ["Ga", 0.4933, 0.486, 0.0014], ["Ga", 0.6655, 0.8302, 0.9986], ["Ga", 0.5015, 0.0078, 0.9989], ["Ga", 0.6695, 0.3337, 0.0002], ["Ga", 0.8342, 0.6661, 0.0107], ["Ga", 0.8293, 0.1573, 0.996], ["N", 0.1678, 0.6641, 0.0123], ["N", 0.3336, 0.9992, 0.0146], ["N", 0.1609, 0.1677, 0.0133], ["N", 0.3321, 0.4989, 0.0132], ["N", 0.5015, 0.8375, 0.0121], ["N", 0.4994, 0.3247, 0.0148], ["N", 0.663, 0.6614, 0.0134], ["N", 0.8312, 0.995, 0.0128], ["N", 0.6705, 0.1673, 0.0126], ["N", 0.8359, 0.4998, 0.0142], ["N", 0.0028, 0.8353, 0.0138], ["N", 0.9956, 0.3363, 0.0092], ["Ga", 0.1665, 0.6632, 0.0534], ["Ga", 0.3361, 0.0021, 0.0546], ["Ga", 0.1658, 0.1679, 0.0531], ["Ga", 0.3321, 0.499, 0.0532], ["Ga", 0.5002, 0.8344, 0.0526], ["Ga", 0.5005, 0.3322, 0.054], ["Ga", 0.6628, 0.6664, 0.0544], ["Ga", 0.8328, 0.0003, 0.0527], ["Ga", 0.668, 0.1663, 0.0527], ["Ga", 0.8339, 0.4961, 0.0544], ["Ga", 0.0019, 0.8369, 0.0554], ["Ga", 0.9988, 0.333, 0.051], ["N", 0.0, 0.5, 0.0665], ["N", 0.1667, 0.8333, 0.0665], ["N", 0.0, 0.0, 0.0665], ["N", 0.1667, 0.3333, 0.0665], ["N", 0.3333, 0.6667, 0.0665], ["N", 0.3333, 0.1667, 0.0665], ["N", 0.5, 0.5, 0.0665], ["N", 0.6667, 0.8333, 0.0665], ["N", 0.5, 0.0, 0.0665], ["N", 0.6667, 0.3333, 0.0665], ["N", 0.8333, 0.6667, 0.0665], ["N", 0.8333, 0.1667, 0.0665], ["Ga", 0.0, 0.5, 0.1067], ["Ga", 0.1667, 0.8333, 0.1067], ["Ga", 0.0, 0.0, 0.1067], ["Ga", 0.1667, 0.3333, 0.1067], ["Ga", 0.3333, 0.6667, 0.1067], ["Ga", 0.3333, 0.1667, 0.1067], ["Ga", 0.5, 0.5, 0.1067], ["Ga", 0.6667, 0.8333, 0.1067], ["Ga", 0.5, 0.0, 0.1067], ["Ga", 0.6667, 0.3333, 0.1067], ["Ga", 0.8333, 0.6667, 0.1067], ["Ga", 0.8333, 0.1667, 0.1067], ["N", 0.1667, 0.6667, 0.1199], ["N", 0.3333, 1.0, 0.1199], ["N", 0.1667, 0.1667, 0.1199], ["N", 0.3333, 0.5, 0.1199], ["N", 0.5, 0.8333, 0.1199], ["N", 0.5, 0.3333, 0.1199], ["N", 0.6667, 0.6667, 0.1199], ["N", 0.8333, 1.0, 0.1199], ["N", 0.6667, 0.1667, 0.1199], ["N", 0.8333, 0.5, 0.1199], ["N", 0.0, 0.8333, 0.1199], ["N", 1.0, 0.3333, 0.1199], ["Ga", 0.1667, 0.6667, 0.1601], ["Ga", 0.3333, 1.0, 0.1601], ["Ga", 0.1667, 0.1667, 0.1601], ["Ga", 0.3333, 0.5, 0.1601], ["Ga", 0.5, 0.8333, 0.1601], ["Ga", 0.5, 0.3333, 0.1601], ["Ga", 0.6667, 0.6667, 0.1601], ["Ga", 0.8333, 1.0, 0.1601], ["Ga", 0.6667, 0.1667, 0.1601], ["Ga", 0.8333, 0.5, 0.1601], ["Ga", 0.0, 0.8333, 0.1601], ["Ga", 1.0, 0.3333, 0.1601], ["N", 0.0, 0.5, 0.1733], ["N", 0.1667, 0.8333, 0.1733], ["N", 0.0, 0.0, 0.1733], ["N", 0.1667, 0.3333, 0.1733], ["N", 0.3333, 0.6667, 0.1733], ["N", 0.3333, 0.1667, 0.1733], ["N", 0.5, 0.5, 0.1733], ["N", 0.6667, 0.8333, 0.1733], ["N", 0.5, 0.0, 0.1733], ["N", 0.6667, 0.3333, 0.1733], ["N", 0.8333, 0.6667, 0.1733], ["N", 0.8333, 0.1667, 0.1733], ["Ga", 0.0, 0.5, 0.2135], ["Ga", 0.1667, 0.8333, 0.2135], ["Ga", 0.0, 0.0, 0.2135], ["Ga", 0.1667, 0.3333, 0.2135], ["Ga", 0.3333, 0.6667, 0.2135], ["Ga", 0.3333, 0.1667, 0.2135], ["Ga", 0.5, 0.5, 0.2135], ["Ga", 0.6667, 0.8333, 0.2135], ["Ga", 0.5, 0.0, 0.2135], ["Ga", 0.6667, 0.3333, 0.2135], ["Ga", 0.8333, 0.6667, 0.2135], ["Ga", 0.8333, 0.1667, 0.2135], ["N", 0.1667, 0.6667, 0.2266], ["N", 0.3333, 1.0, 0.2266], ["N", 0.1667, 0.1667, 0.2266], ["N", 0.3333, 0.5, 0.2266], ["N", 0.5, 0.8333, 0.2266], ["N", 0.5, 0.3333, 0.2266], ["N", 0.6667, 0.6667, 0.2266], ["N", 0.8333, 1.0, 0.2266], ["N", 0.6667, 0.1667, 0.2266], ["N", 0.8333, 0.5, 0.2266], ["N", 0.0, 0.8333, 0.2266], ["N", 1.0, 0.3333, 0.2266], ["H", 0.3333, 1.0, 0.2476], ["H", 0.1667, 0.1667, 0.2476], ["H", 0.3333, 0.5, 0.2476], ["H", 0.5, 0.8333, 0.2476], ["H", 0.6667, 0.6667, 0.2476], ["H", 0.6667, 0.1667, 0.2476], ["H", 0.8333, 0.5, 0.2476], ["H", 0.0, 0.8333, 0.2476], ["H", 1.0, 0.3333, 0.2476], ["O", 0.5035, 0.3342, 0.7221], ["O", 0.3249, 0.191, 0.9103], ["Sr", 0.2878, 0.9209, 0.763], ["Sr", 0.1045, 0.3057, 0.6366], ["O", 0.0497, 0.7997, 0.7511], ["Sr", 0.4136, 0.3653, 0.8738], ["O", 0.4945, 0.0326, 0.9615], ["Tb", 0.4951, 0.8624, 0.9397], ["O", 0.5876, 0.8654, 0.6684], ["O", 0.4114, 0.8745, 0.8482], ["Tb", 0.7189, 0.4574, 0.6999], ["Tb", 0.3977, 0.1317, 0.6997], ["O", 0.9044, 0.2059, 0.6697], ["O", 0.1632, 0.6865, 0.7121], ["O", 0.5352, 0.6732, 0.8505], ["O", 0.8145, 0.1184, 0.9588], ["O", 0.0251, 0.4714, 0.6151], ["O", 0.5907, 0.2556, 0.6713], ["O", 0.1529, 0.8363, 0.6164], ["Sr", 0.3587, 0.656, 0.8064], ["O", 0.8637, 0.7756, 0.9151], ["O", 0.1055, 0.0646, 0.7861], ["O", 0.1825, 0.3421, 0.9596], ["O", 0.6563, 0.7769, 0.7932], ["O", 0.2063, 0.5681, 0.8485], ["Sr", 0.7302, 0.1333, 0.7083], ["O", 0.2752, 0.4775, 0.8972], ["Sr", 0.3731, 0.4526, 0.7073], ["Sr", 0.109, 0.7153, 0.8376], ["Tb", 0.3893, 0.7073, 0.8762], ["O", 0.845, 0.8665, 0.8516], ["O", 0.4897, 0.4495, 0.965], ["O", 0.5852, 0.0448, 0.6115], ["Sr", 0.0468, 0.4363, 0.7026], ["O", 0.7975, 0.9822, 0.7377], ["O", 0.4978, 0.9191, 0.7902], ["O", 0.8051, 0.6533, 0.7218], ["Sr", 0.5931, 0.3672, 0.7669], ["Sr", 0.6808, 0.9305, 0.8341], ["Tb", 0.4944, 0.2266, 0.9413], ["O", 0.8188, 0.3719, 0.727], ["Tb", 0.3835, 0.795, 0.6986], ["Tb", 0.5984, 0.8684, 0.7584], ["O", 0.4475, 0.4337, 0.8019], ["Sr", 0.9786, 0.5708, 0.764], ["Sr", 0.3752, 0.0206, 0.8841], ["O", 0.0099, 0.0392, 0.6173], ["O", 0.359, 0.1458, 0.6164], ["Sr", 0.0729, 0.7222, 0.9168], ["Tb", 0.7006, 0.6966, 0.8827], ["Sr", 0.7883, 0.3066, 0.6389], ["Tb", 0.282, 0.2113, 0.8098], ["Tb", 0.6411, 0.5944, 0.8181], ["Tb", 0.1581, 0.1577, 0.9384], ["Tb", 0.3748, 0.5119, 0.938], ["Sr", 0.1355, 0.6524, 0.647], ["Sr", 0.1386, 0.0127, 0.6534], ["O", 0.6562, 0.7998, 0.9615], ["Tb", 0.8022, 0.9936, 0.6424], ["O", 0.8724, 0.177, 0.6137], ["Sr", 0.7231, 0.5959, 0.9485], ["O", 0.5941, 0.5591, 0.6663], ["O", 0.9965, 0.1074, 0.9051], ["O", 0.9925, 0.9791, 0.9617], ["Tb", 0.4851, 0.3444, 0.6423], ["O", 0.7957, 0.5788, 0.7926], ["O", 0.9367, 0.4236, 0.8864], ["O", 0.6901, 0.3576, 0.963], ["O", 0.8906, 0.8776, 0.6667], ["Tb", 0.4905, 0.0663, 0.8199], ["O", 0.6198, 0.2314, 0.9047], ["Sr", 0.857, 0.3252, 0.9343], ["O", 0.4843, 0.7128, 0.7273], ["O", 0.9884, 0.5588, 0.959], ["O", 0.9058, 0.5663, 0.6703], ["O", 0.3537, 0.6707, 0.9616], ["O", 0.3076, 0.2494, 0.6698], ["O", 0.4799, 0.9944, 0.7233], ["O", 0.6162, 0.8406, 0.9045], ["O", 0.1565, 0.2295, 0.8497], ["O", 0.3275, 0.8052, 0.9102], ["O", 0.5551, 0.5326, 0.912], ["Tb", 0.3859, 0.9581, 0.6289], ["O", 0.43, 0.4764, 0.6145], ["Sr", 0.068, 0.1185, 0.7382], ["Tb", 0.1001, 0.3755, 0.8705], ["O", 0.1739, 0.0101, 0.7091], ["O", 0.3878, 0.1614, 0.8447], ["O", 0.6828, 0.8003, 0.6154], ["O", 0.3147, 0.9213, 0.6701], ["Tb", 0.8236, 0.9466, 0.9321], ["Sr", 0.7096, 0.7816, 0.7016], ["Sr", 0.8954, 0.8352, 0.7766], ["O", 0.6795, 0.4161, 0.613], ["O", 0.3022, 0.1327, 0.9654], ["O", 0.6819, 0.5081, 0.8581], ["O", 0.3549, 0.7323, 0.6153], ["Sr", 0.8091, 0.6703, 0.6382], ["O", 0.4212, 0.1511, 0.7869], ["Tb", 0.0309, 0.78, 0.7083], ["O", 0.2914, 0.5757, 0.6699], ["Tb", 0.7292, 0.3384, 0.8678], ["Tb", 0.0428, 0.0121, 0.8693], ["Tb", 0.4804, 0.6659, 0.6422], ["O", 0.1566, 0.35, 0.7294], ["O", 0.1792, 0.7015, 0.7934], ["O", 0.6944, 0.1744, 0.8389], ["O", 0.1259, 0.8736, 0.8755]]}, "structure_after_r2scan": {"lattice_angstrom": [[9.567, 5.524, 0.0], [-9.567, 5.524, 0.0], [0.0, 0.0, 48.665]], "sites_fractional": [["Ga", 0.0071, 0.4982, 0.5781], ["Ga", 0.1656, 0.8338, 0.5783], ["Ga", 0.9961, 0.003, 0.5804], ["Ga", 0.1719, 0.3373, 0.5686], ["Ga", 0.3373, 0.6818, 0.5784], ["Ga", 0.339, 0.162, 0.5786], ["Ga", 0.4929, 0.4975, 0.5778], ["Ga", 0.6692, 0.8309, 0.5786], ["Ga", 0.5253, 0.0123, 0.5758], ["Ga", 0.6682, 0.3473, 0.5775], ["Ga", 0.8353, 0.667, 0.5682], ["Ga", 0.8386, 0.1678, 0.5777], ["N", 0.1669, 0.6693, 0.5639], ["N", 0.3411, 0.9973, 0.5645], ["N", 0.1702, 0.1657, 0.5651], ["N", 0.3344, 0.511, 0.5629], ["N", 0.5087, 0.8369, 0.5632], ["N", 0.4959, 0.3335, 0.5634], ["N", 0.6638, 0.6616, 0.5634], ["N", 0.8321, 0.9976, 0.5637], ["N", 0.6809, 0.1854, 0.5629], ["N", 0.8425, 0.5033, 0.5627], ["N", 0.0018, 0.8395, 0.5639], ["N", 0.0031, 0.3333, 0.562], ["Ga", 0.1669, 0.667, 0.5241], ["Ga", 0.335, 0.9993, 0.5243], ["Ga", 0.1672, 0.164, 0.5235], ["Ga", 0.3353, 0.504, 0.5227], ["Ga", 0.5012, 0.8339, 0.5237], ["Ga", 0.4992, 0.3328, 0.5238], ["Ga", 0.664, 0.6665, 0.5229], ["Ga", 0.8328, 0.9994, 0.5241], ["Ga", 0.6688, 0.1694, 0.5235], ["Ga", 0.8344, 0.4977, 0.5227], ["Ga", 0.003, 0.8367, 0.5231], ["Ga", 0.998, 0.333, 0.5225], ["N", 0.0, 0.5, 0.51], ["N", 0.1667, 0.8333, 0.51], ["N", 0.0, 0.0, 0.51], ["N", 0.1667, 0.3333, 0.51], ["N", 0.3333, 0.6667, 0.51], ["N", 0.3333, 0.1667, 0.51], ["N", 0.5, 0.5, 0.51], ["N", 0.6667, 0.8333, 0.51], ["N", 0.5, 0.0, 0.51], ["N", 0.6667, 0.3333, 0.51], ["N", 0.8333, 0.6667, 0.51], ["N", 0.8333, 0.1667, 0.51], ["Ga", 0.0, 0.5, 0.4698], ["Ga", 0.1667, 0.8333, 0.4698], ["Ga", 0.0, 0.0, 0.4698], ["Ga", 0.1667, 0.3333, 0.4698], ["Ga", 0.3333, 0.6667, 0.4698], ["Ga", 0.3333, 0.1667, 0.4698], ["Ga", 0.5, 0.5, 0.4698], ["Ga", 0.6667, 0.8333, 0.4698], ["Ga", 0.5, 0.0, 0.4698], ["Ga", 0.6667, 0.3333, 0.4698], ["Ga", 0.8333, 0.6667, 0.4698], ["Ga", 0.8333, 0.1667, 0.4698], ["N", 0.1667, 0.6667, 0.4567], ["N", 0.3333, 1.0, 0.4567], ["N", 0.1667, 0.1667, 0.4567], ["N", 0.3333, 0.5, 0.4567], ["N", 0.5, 0.8333, 0.4567], ["N", 0.5, 0.3333, 0.4567], ["N", 0.6667, 0.6667, 0.4567], ["N", 0.8333, 1.0, 0.4567], ["N", 0.6667, 0.1667, 0.4567], ["N", 0.8333, 0.5, 0.4567], ["N", 0.0, 0.8333, 0.4567], ["N", 1.0, 0.3333, 0.4567], ["Ga", 0.1667, 0.6667, 0.4164], ["Ga", 0.3333, 1.0, 0.4164], ["Ga", 0.1667, 0.1667, 0.4164], ["Ga", 0.3333, 0.5, 0.4164], ["Ga", 0.5, 0.8333, 0.4164], ["Ga", 0.5, 0.3333, 0.4164], ["Ga", 0.6667, 0.6667, 0.4164], ["Ga", 0.8333, 1.0, 0.4164], ["Ga", 0.6667, 0.1667, 0.4164], ["Ga", 0.8333, 0.5, 0.4164], ["Ga", 0.0, 0.8333, 0.4164], ["Ga", 1.0, 0.3333, 0.4164], ["N", 0.0, 0.5, 0.4033], ["N", 0.1667, 0.8333, 0.4033], ["N", 0.0, 0.0, 0.4033], ["N", 0.1667, 0.3333, 0.4033], ["N", 0.3333, 0.6667, 0.4033], ["N", 0.3333, 0.1667, 0.4033], ["N", 0.5, 0.5, 0.4033], ["N", 0.6667, 0.8333, 0.4033], ["N", 0.5, 0.0, 0.4033], ["N", 0.6667, 0.3333, 0.4033], ["N", 0.8333, 0.6667, 0.4033], ["N", 0.8333, 0.1667, 0.4033], ["Ga", 0.0, 0.5, 0.3631], ["Ga", 0.1667, 0.8333, 0.3631], ["Ga", 0.0, 0.0, 0.3631], ["Ga", 0.1667, 0.3333, 0.3631], ["Ga", 0.3333, 0.6667, 0.3631], ["Ga", 0.3333, 0.1667, 0.3631], ["Ga", 0.5, 0.5, 0.3631], ["Ga", 0.6667, 0.8333, 0.3631], ["Ga", 0.5, 0.0, 0.3631], ["Ga", 0.6667, 0.3333, 0.3631], ["Ga", 0.8333, 0.6667, 0.3631], ["Ga", 0.8333, 0.1667, 0.3631], ["N", 0.1667, 0.6667, 0.3499], ["N", 0.3333, 1.0, 0.3499], ["N", 0.1667, 0.1667, 0.3499], ["N", 0.3333, 0.5, 0.3499], ["N", 0.5, 0.8333, 0.3499], ["N", 0.5, 0.3333, 0.3499], ["N", 0.6667, 0.6667, 0.3499], ["N", 0.8333, 1.0, 0.3499], ["N", 0.6667, 0.1667, 0.3499], ["N", 0.8333, 0.5, 0.3499], ["N", 0.0, 0.8333, 0.3499], ["N", 1.0, 0.3333, 0.3499], ["H", 0.3333, 1.0, 0.329], ["H", 0.1667, 0.1667, 0.329], ["H", 0.3333, 0.5, 0.329], ["H", 0.5, 0.8333, 0.329], ["H", 0.6667, 0.6667, 0.329], ["H", 0.6667, 0.1667, 0.329], ["H", 0.8333, 0.5, 0.329], ["H", 0.0, 0.8333, 0.329], ["H", 1.0, 0.3333, 0.329], ["Ga", 0.9967, 0.5076, 0.9947], ["Ga", 0.1684, 0.833, 0.0063], ["Ga", 0.9951, 0.999, 0.9988], ["Ga", 0.163, 0.3356, 0.9979], ["Ga", 0.3352, 0.6675, 0.9992], ["Ga", 0.3234, 0.1619, 0.0013], ["Ga", 0.4896, 0.4844, 0.0011], ["Ga", 0.6622, 0.8294, 0.9986], ["Ga", 0.5001, 0.0087, 0.9991], ["Ga", 0.6664, 0.3327, 0.9997], ["Ga", 0.8335, 0.6652, 0.0098], ["Ga", 0.8277, 0.1571, 0.9964], ["N", 0.1652, 0.664, 0.0124], ["N", 0.3316, 0.999, 0.0147], ["N", 0.1581, 0.1671, 0.0133], ["N", 0.3304, 0.4995, 0.0133], ["N", 0.4992, 0.8377, 0.0123], ["N", 0.4962, 0.3232, 0.0145], ["N", 0.6616, 0.66, 0.0131], ["N", 0.8285, 0.9939, 0.013], ["N", 0.6693, 0.168, 0.0128], ["N", 0.8333, 0.4985, 0.0141], ["N", 0.0013, 0.8349, 0.0139], ["N", 0.994, 0.3355, 0.0098], ["Ga", 0.1662, 0.6636, 0.0532], ["Ga", 0.3356, 0.0018, 0.0543], ["Ga", 0.1653, 0.1678, 0.053], ["Ga", 0.3318, 0.4991, 0.053], ["Ga", 0.5, 0.8346, 0.0524], ["Ga", 0.5001, 0.3318, 0.0537], ["Ga", 0.6629, 0.6662, 0.054], ["Ga", 0.8325, 0.0002, 0.0526], ["Ga", 0.6679, 0.1666, 0.0525], ["Ga", 0.8336, 0.4962, 0.0541], ["Ga", 0.0016, 0.8366, 0.055], ["Ga", 0.9985, 0.333, 0.051], ["N", 0.0, 0.5, 0.0665], ["N", 0.1667, 0.8333, 0.0665], ["N", 0.0, 0.0, 0.0665], ["N", 0.1667, 0.3333, 0.0665], ["N", 0.3333, 0.6667, 0.0665], ["N", 0.3333, 0.1667, 0.0665], ["N", 0.5, 0.5, 0.0665], ["N", 0.6667, 0.8333, 0.0665], ["N", 0.5, 0.0, 0.0665], ["N", 0.6667, 0.3333, 0.0665], ["N", 0.8333, 0.6667, 0.0665], ["N", 0.8333, 0.1667, 0.0665], ["Ga", 0.0, 0.5, 0.1067], ["Ga", 0.1667, 0.8333, 0.1067], ["Ga", 0.0, 0.0, 0.1067], ["Ga", 0.1667, 0.3333, 0.1067], ["Ga", 0.3333, 0.6667, 0.1067], ["Ga", 0.3333, 0.1667, 0.1067], ["Ga", 0.5, 0.5, 0.1067], ["Ga", 0.6667, 0.8333, 0.1067], ["Ga", 0.5, 0.0, 0.1067], ["Ga", 0.6667, 0.3333, 0.1067], ["Ga", 0.8333, 0.6667, 0.1067], ["Ga", 0.8333, 0.1667, 0.1067], ["N", 0.1667, 0.6667, 0.1199], ["N", 0.3333, 1.0, 0.1199], ["N", 0.1667, 0.1667, 0.1199], ["N", 0.3333, 0.5, 0.1199], ["N", 0.5, 0.8333, 0.1199], ["N", 0.5, 0.3333, 0.1199], ["N", 0.6667, 0.6667, 0.1199], ["N", 0.8333, 1.0, 0.1199], ["N", 0.6667, 0.1667, 0.1199], ["N", 0.8333, 0.5, 0.1199], ["N", 0.0, 0.8333, 0.1199], ["N", 1.0, 0.3333, 0.1199], ["Ga", 0.1667, 0.6667, 0.1601], ["Ga", 0.3333, 1.0, 0.1601], ["Ga", 0.1667, 0.1667, 0.1601], ["Ga", 0.3333, 0.5, 0.1601], ["Ga", 0.5, 0.8333, 0.1601], ["Ga", 0.5, 0.3333, 0.1601], ["Ga", 0.6667, 0.6667, 0.1601], ["Ga", 0.8333, 1.0, 0.1601], ["Ga", 0.6667, 0.1667, 0.1601], ["Ga", 0.8333, 0.5, 0.1601], ["Ga", 0.0, 0.8333, 0.1601], ["Ga", 1.0, 0.3333, 0.1601], ["N", 0.0, 0.5, 0.1733], ["N", 0.1667, 0.8333, 0.1733], ["N", 0.0, 0.0, 0.1733], ["N", 0.1667, 0.3333, 0.1733], ["N", 0.3333, 0.6667, 0.1733], ["N", 0.3333, 0.1667, 0.1733], ["N", 0.5, 0.5, 0.1733], ["N", 0.6667, 0.8333, 0.1733], ["N", 0.5, 0.0, 0.1733], ["N", 0.6667, 0.3333, 0.1733], ["N", 0.8333, 0.6667, 0.1733], ["N", 0.8333, 0.1667, 0.1733], ["Ga", 0.0, 0.5, 0.2135], ["Ga", 0.1667, 0.8333, 0.2135], ["Ga", 0.0, 0.0, 0.2135], ["Ga", 0.1667, 0.3333, 0.2135], ["Ga", 0.3333, 0.6667, 0.2135], ["Ga", 0.3333, 0.1667, 0.2135], ["Ga", 0.5, 0.5, 0.2135], ["Ga", 0.6667, 0.8333, 0.2135], ["Ga", 0.5, 0.0, 0.2135], ["Ga", 0.6667, 0.3333, 0.2135], ["Ga", 0.8333, 0.6667, 0.2135], ["Ga", 0.8333, 0.1667, 0.2135], ["N", 0.1667, 0.6667, 0.2266], ["N", 0.3333, 1.0, 0.2266], ["N", 0.1667, 0.1667, 0.2266], ["N", 0.3333, 0.5, 0.2266], ["N", 0.5, 0.8333, 0.2266], ["N", 0.5, 0.3333, 0.2266], ["N", 0.6667, 0.6667, 0.2266], ["N", 0.8333, 1.0, 0.2266], ["N", 0.6667, 0.1667, 0.2266], ["N", 0.8333, 0.5, 0.2266], ["N", 0.0, 0.8333, 0.2266], ["N", 1.0, 0.3333, 0.2266], ["H", 0.3333, 1.0, 0.2476], ["H", 0.1667, 0.1667, 0.2476], ["H", 0.3333, 0.5, 0.2476], ["H", 0.5, 0.8333, 0.2476], ["H", 0.6667, 0.6667, 0.2476], ["H", 0.6667, 0.1667, 0.2476], ["H", 0.8333, 0.5, 0.2476], ["H", 0.0, 0.8333, 0.2476], ["H", 1.0, 0.3333, 0.2476], ["O", 0.4892, 0.3216, 0.7195], ["O", 0.3047, 0.1833, 0.9097], ["Sr", 0.2456, 0.927, 0.7659], ["Sr", 0.1021, 0.3166, 0.6401], ["O", 0.0138, 0.8321, 0.7476], ["Sr", 0.3957, 0.365, 0.8742], ["O", 0.491, 0.0373, 0.9622], ["Tb", 0.4827, 0.8641, 0.9393], ["O", 0.5871, 0.8557, 0.6696], ["O", 0.4193, 0.8813, 0.848], ["Tb", 0.7042, 0.439, 0.6977], ["Tb", 0.4047, 0.1075, 0.7016], ["O", 0.8878, 0.1919, 0.6697], ["O", 0.1457, 0.6892, 0.716], ["O", 0.5128, 0.6607, 0.8535], ["O", 0.8123, 0.1189, 0.9595], ["O", 0.0148, 0.4698, 0.6145], ["O", 0.5633, 0.2328, 0.6683], ["O", 0.1557, 0.8382, 0.6158], ["Sr", 0.3159, 0.6792, 0.8081], ["O", 0.8517, 0.772, 0.9156], ["O", 0.104, 0.0641, 0.787], ["O", 0.1754, 0.3419, 0.9601], ["O", 0.6325, 0.7881, 0.7964], ["O", 0.1736, 0.5716, 0.8499], ["Sr", 0.7366, 0.1204, 0.7101], ["O", 0.2564, 0.4735, 0.8974], ["Sr", 0.3503, 0.4295, 0.7036], ["Sr", 0.0169, 0.6731, 0.8377], ["Tb", 0.3657, 0.7037, 0.8761], ["O", 0.8307, 0.8624, 0.8519], ["O", 0.4766, 0.4425, 0.9649], ["O", 0.5857, 0.0433, 0.6118], ["Sr", 0.0321, 0.4399, 0.7041], ["O", 0.7811, 0.9656, 0.7405], ["O", 0.4479, 0.9082, 0.7877], ["O", 0.7951, 0.6287, 0.7205], ["Sr", 0.5634, 0.3801, 0.7655], ["Sr", 0.6667, 0.9319, 0.8383], ["Tb", 0.4808, 0.2263, 0.9408], ["O", 0.8025, 0.3574, 0.7254], ["Tb", 0.3645, 0.7747, 0.7], ["Tb", 0.5699, 0.8632, 0.7584], ["O", 0.4251, 0.4341, 0.8005], ["Sr", 0.9394, 0.5899, 0.7602], ["Sr", 0.3531, 0.0119, 0.8826], ["O", 0.9856, 0.0, 0.6174], ["O", 0.355, 0.1411, 0.6157], ["Sr", 0.0571, 0.7112, 0.9154], ["Tb", 0.6857, 0.6895, 0.883], ["Sr", 0.7779, 0.2956, 0.6382], ["Tb", 0.273, 0.2154, 0.8113], ["Tb", 0.6123, 0.5977, 0.8183], ["Tb", 0.1424, 0.1541, 0.9385], ["Tb", 0.364, 0.5125, 0.9379], ["Sr", 0.1269, 0.6515, 0.6458], ["Sr", 0.1409, 0.0205, 0.653], ["O", 0.6432, 0.7933, 0.9619], ["Tb", 0.8011, 0.9878, 0.6433], ["O", 0.8772, 0.1718, 0.6136], ["Sr", 0.7112, 0.5929, 0.9486], ["O", 0.5856, 0.5511, 0.6664], ["O", 0.9794, 0.1034, 0.9054], ["O", 0.9804, 0.9703, 0.962], ["Tb", 0.4733, 0.3414, 0.6411], ["O", 0.7728, 0.5923, 0.7927], ["O", 0.9109, 0.4176, 0.8864], ["O", 0.6814, 0.3576, 0.9626], ["O", 0.8953, 0.8651, 0.6707], ["Tb", 0.4861, 0.0723, 0.8181], ["O", 0.5977, 0.2129, 0.9048], ["Sr", 0.8414, 0.3182, 0.934], ["O", 0.4696, 0.6964, 0.7282], ["O", 0.9822, 0.5538, 0.9593], ["O", 0.893, 0.5453, 0.6681], ["O", 0.3439, 0.6722, 0.9618], ["O", 0.2735, 0.2709, 0.6612], ["O", 0.4816, 0.98, 0.7241], ["O", 0.6028, 0.8345, 0.9051], ["O", 0.144, 0.2278, 0.8508], ["O", 0.3124, 0.8053, 0.9108], ["O", 0.5418, 0.5204, 0.9126], ["Tb", 0.3855, 0.9586, 0.63], ["O", 0.4351, 0.4838, 0.6133], ["Sr", 0.0576, 0.1004, 0.7372], ["Tb", 0.0792, 0.3724, 0.8707], ["O", 0.1818, 0.0194, 0.7064], ["O", 0.3965, 0.173, 0.8454], ["O", 0.6734, 0.7962, 0.6155], ["O", 0.3067, 0.9074, 0.6711], ["Tb", 0.8095, 0.9404, 0.932], ["Sr", 0.6957, 0.764, 0.7039], ["Sr", 0.8773, 0.857, 0.7816], ["O", 0.6747, 0.4136, 0.6124], ["O", 0.2883, 0.1243, 0.9654], ["O", 0.6758, 0.5108, 0.8575], ["O", 0.3514, 0.7312, 0.6152], ["Sr", 0.8036, 0.6656, 0.6386], ["O", 0.4125, 0.162, 0.7866], ["Tb", 0.0175, 0.7873, 0.7055], ["O", 0.278, 0.5774, 0.6704], ["Tb", 0.7016, 0.3262, 0.8676], ["Tb", 0.0279, 0.0082, 0.8698], ["Tb", 0.4758, 0.6645, 0.6426], ["O", 0.1335, 0.3276, 0.7244], ["O", 0.1248, 0.7101, 0.7952], ["O", 0.6927, 0.1781, 0.8372], ["O", 0.1034, 0.8599, 0.8738]]}, "definitions": "The barrier for holes is the channel's valence edge less the insulator's, and that for electrons is the insulator's conduction edge less the channel's. By our own rule, the glass's valence edge passes over one filled level for every 20 anions, which in oxides usually puts it 0.2 to 0.7 eV under the highest, and with nitrogen can put it further. Its conduction edge passes over up to as many empty levels that are spread over fewer than ten atoms.", "run_times": ["r²SCAN and HSE06 on the channel's crystal in our DFT code (4 atoms): 11 s on 16 vCPUs (Intel Xeon).", "melt, quench and vibrations of the glass with PET-MAD, 6 runs (99 atoms): 619 to 832 s each on 4 vCPUs (Intel Xeon).", "r²SCAN relaxation of the glass in our DFT code, 6 runs (99 atoms): 246 to 941 s each on 16 vCPUs (Intel Xeon).", "levels of the glass in our DFT code, once with HSE06 and twice with dielectric-dependent PBE0, 6 runs (99 atoms): 425 to 1,172 s each on 16 vCPUs (Intel Xeon).", "melt and quench of the insulator on the channel with PET-MAD, 10 runs (276 atoms): 856 to 1,496 s each on 16 vCPUs (AMD EPYC, Intel Xeon).", "r²SCAN relaxation of the stack in our DFT code, 10 runs (366 atoms): 678 to 2,124 s each on 16 vCPUs (Intel Xeon)."]}